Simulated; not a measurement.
{"formula": "La3TeO7", "space_group": "Cmcm", "property": "orbital make-up of the electronic states", "method": {"name": "r²SCAN, with Löwdin's projections of the states", "program": "our DFT code", "known_error": "In our tests on 61 crystals, our DFT code and VASP agreed within 0.05 eV on a centre and 1 point on a share nine times in ten, but another choice of orbitals often changes a share by 10 to 60% of itself, and typically moves a centre by 0.1 eV, or by 0.3 for an early metal's d and 0.7 for a metal's p."}, "notes": ["Our DFT code projects the states on free atoms' orbitals, made orthogonal by Löwdin's method, and our own script averages over energy, so counts and shares are approximate.", "A shell's centre is the mean energy of the middle 80% of its filled states, over all its element's atoms, and its marks are the means around their 10% and 90% points. Its count includes its share of the bonds, so a formally empty shell has one too.", "What a shell has below the lowest energy that is counted, as in the 2s bands of N, O and F, is left out, so its count can be short.", "Energies are from the Fermi level, and states are counted down to −12 eV, or −17 for Te 5s. A shell may have gaps between its marks, so its centre is a mean and needn't be a level. Weight in a distant band can pull a mark far out, and the centre too.", "Densities of states are of both spins, and are converged to about 5%, except beside narrow peaks and in dips. Those at the Fermi level are averaged over about 0.1 eV, so beside a steep edge they take in its tail.", "The rest of the states lies in shells that aren't named, such as most elements' outer s, or in no orbital, as between the atoms. Most metals' empty p shells aren't projected on, so their neighbours' counts and shares take in part of that weight.", "The d shell of La is wide enough to take in part of the neighbours' states, so its weight in the filled states and at the Fermi level can be too high.", "The f shell of La is empty in the free atom, so its count is mixed in from other states, and its weight in the filled states and at the Fermi level depends much on the projection.", "These states are calculated without spin–orbit coupling, which would split Te 5p."], "caution": "The crystal's structure or ground state is in some doubt; see the notes after the results.", "structure": {"cell": {"a": 7.792, "b": 11.145, "c": 7.956}, "sites": [["La", "4a", 0, 0, 0], ["La", "8g", 0.2375, 0.2627, 0.25], ["Te", "4b", 0, 0.5, 0], ["O", "4c", 0, 0.1339, 0.25], ["O", "4c", 0, 0.4516, 0.25], ["O", "4c", 0, 0.8712, 0.25], ["O", "16h", 0.194, 0.3769, 0.5235]], "relaxed_in": "r²SCAN", "starting_structure": "a calculated one from the Alexandria database"}, "values": {"filled_shells": {"La 5d": {"electrons_per_atom": 1.1, "centre_eV": -4.36, "lower_mark_eV": -5.9, "upper_mark_eV": -3.2}, "La 4f": {"electrons_per_atom": 0.2, "centre_eV": -3.39, "lower_mark_eV": -4.9, "upper_mark_eV": -2.2}, "Te 5s": {"electrons_per_atom": 1.2, "centre_eV": -9.77, "lower_mark_eV": -13.6, "upper_mark_eV": -0.3}, "Te 5p": {"electrons_per_atom": 1.5, "centre_eV": -7.07, "lower_mark_eV": -8.6, "upper_mark_eV": -5.7}, "O 2p": {"electrons_per_atom": 4.8, "centre_eV": -4.08, "lower_mark_eV": -6.3, "upper_mark_eV": -2.9}}, "states_at_the_fermi_level_per_eV_per_atom": 0.11, "mean_states_per_eV_per_atom_in_ranges_from_the_fermi_level": {"−1.5 to 0 eV": 0.061, "−0.3 to 0 eV": 0.15, "0 to 0.3 eV": 0.087, "0 to 1.5 eV": 0.061}, "shares_at_the_fermi_level_percent": {"O 2p": 52, "Te 5s": 27, "La 5d": 7, "La 4f": 4, "Te 5p": 3, "the rest": 7}, "states_at_the_fermi_level_per_eV_per_atom_of_its_element": {"La 5d": 0.029, "La 4f": 0.015, "Te 5s": 0.32, "Te 5p": 0.039, "O 2p": 0.088}}, "ground_state": {"method": "r²SCAN", "program": "our DFT code", "energy_above_hull_meV_per_atom": 86, "magnetic_order": "none"}, "notes_on_the_results": {"notes": ["Within 1.5 eV of the Fermi level the density of states, per eV and atom and averaged over about 0.1 eV, is highest (0.20) at −0.30 eV. It stays above half of that from −0.47 to −0.08 eV. Unaveraged, it is under 0.002, as in a gap or a very light band, from about −2.38 to −0.83 eV.", "The remaining notes are on the crystal's structure and ground state.", "The ground state's Fermi level lies about 0.8 eV above a gap of about 1.6 eV, with 2 electrons between them for every 22 atoms, and about 1.1 eV below a gap of about 0.9 eV, with 2 holes between them for every 22 atoms.", "By the formula's charges, its Te has a partly filled s shell, so in the real crystal those ions may split into two valences and open a gap. In our tests BaBiO₃, SrBiO₃ and BiO₂ were metals with one Bi site, but had gaps in lower forms with two."]}, "run_times": {"this_property": ["Our DFT code, r²SCAN single point with density of states (22 atoms, 180 k-points, 1,089-point k-mesh for the density of states): 62 s on 16 vCPUs (AMD EPYC)."]}}